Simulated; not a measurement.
{"formula": "La3ZnN", "space_group": "R-3c", "property": "surface energy and work function", "of": {"face": "(1 0 -1 1)", "termination": "half a plane of N, with La at 1.04 Å beneath it as cut"}, "method": {"name": "r²SCAN+rVV10 on a slab", "program": "dft", "known_error": "In our r²SCAN tests, work functions were 0.2 eV too low on average and up to 0.7 (37 faces of 16 crystals), and five elements' mean surface energies within 21% of measurement; compounds' are untested."}, "notes": ["The surface stress is rough: in our test on one face of a metal, it went from 0.8 to 1.9 N/m with the mesh and the thickness.", "The cut leaves half of one plane on each side, and a face that ends in a whole plane can have very different values.", "The cut breaks 13.7 La–La (3.60 to 3.66 Å), 9.1 La–Zn (3.05 to 3.60 Å) and 6.8 La–N (2.57 Å) bonds per nm², for the two new faces together.", "The slab is bare and stoichiometric. A learned potential (PET-OMat) chose its cut and starting positions, from which r²SCAN+rVV10 relaxed it, with its middle held. A reconstruction may have been missed, and no other thickness was tried."], "caution": "Some of these results are doubtful; see the notes after them.", "structure": {"cell": {"a": 7.103, "c": 17.505}, "sites": [["La", "18e", 0.4289, 0, 0.25], ["Zn", "6a", 0, 0, 0.25], ["N", "6b", 0, 0, 0]], "relaxed_in": "r²SCAN+rVV10", "starting_structure": "a calculated one from the Alexandria database", "slab": {"atoms": 60, "thickness_A": 17.4, "surface_cell": {"a": 7.13, "b": 12.32, "gamma": 90.3}}}, "values": {"surface_energy_J_per_m2": 1.19, "work_function_eV": 3.04, "tensile_surface_stress_averaged_over_directions_N_per_m": 0.8, "outer_atoms_move_out_from_slab_middle_A": {"N": -0.71}}, "ground_state": {"method": "r²SCAN+rVV10", "program": "dft", "energy_above_hull_meV_per_atom": 0, "magnetic_order": "none"}, "notes_on_the_results": {"notes": ["Another cut of this face gives 1.24 J/m², as the mean of its two sides.", "Another cut of this face, which the learned potential puts about as low or lower, wasn't calculated to the end or failed a check."]}, "run_times": {"this_property": ["The learned potential PET-OMat, first guess at the structure, which DFT may not use (10 atoms): 9 s on 4 vCPUs (AMD EPYC).", "The learned potential PET-OMat, screening and relaxations of candidate slabs, 3 runs (at most 112 atoms): from 35 s (1 face) to 6.5 min (13 faces) on 16 vCPUs, summing to 8.4 min.", "r²SCAN+rVV10 relaxation in a fixed cell, 6 runs (cell with vacuum): from 81 s (30 atoms, 36 k-points, 5 steps) to 9.6 min (60 atoms, 18 k-points, 8 steps) on 16 vCPUs, summing to 27 min.", "r²SCAN+rVV10 single point, 12 runs: from 19 s (10 atoms, 768 k-points) to 5.7 min (60 atoms, 40 k-points, cell with vacuum) on 16 vCPUs, summing to 24 min.", "Together these used 16 vCPU-hours.", "These runs were for 6 cuts of its faces together."]}}